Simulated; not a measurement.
{"formula": "Ba6BiSe2Br3", "space_group": "C2/m", "property": "plasma frequency and Fermi velocity", "method": {"name": "r²SCAN+rVV10", "program": "The DFT code and BoltzTraP2 26.3.1", "known_error": "In our tests on 28 metals, its plasma frequencies missed the measured ones by 13% in the median and were mostly too high, most of all in the magnets Fe and FeSn, at 1.7 and 2.6 times the measured."}, "notes": ["BoltzTraP2 interpolated the bands from 402 irreducible k-points. The sums over the Fermi surface are at 300 K, without spin–orbit coupling. The plasma frequency is Drude's, unscreened. All electrons are taken to have one mean free path λ, which isn't calculated. Correlations that make electrons heavier are left out."], "structure": {"cell": {"a": 8.263, "b": 14.295, "c": 8.122, "beta": 109.83}, "sites": [["Ba", "4i", 0.2652, 0, 0.7628], ["Ba", "8j", 0.2485, 0.3277, 0.7625], ["Bi", "2a", 0, 0, 0], ["Se", "4g", 0, 0.3333, 0], ["Br", "2d", 0, 0.5, 0.5], ["Br", "4h", 0, 0.1626, 0.5]], "relaxed_in": "r²SCAN+rVV10", "starting_structure": "a calculated one from the Alexandria database"}, "values": {"plasma_frequency_eV": 2.95, "rms_fermi_velocity_1e5_m_per_s": 5.9, "resistivity_times_mean_free_path_1e-16_ohm_m2": 34.3, "lowest_plasma_frequency_eV": 2.85, "highest_plasma_frequency_eV": 3.03, "resistivity_times_mean_free_path_along_best_axis_1e-16_ohm_m2": 33.2, "resistivity_times_mean_free_path_along_worst_axis_1e-16_ohm_m2": 36.1}, "ground_state": {"method": "r²SCAN+rVV10", "program": "dft", "energy_above_hull_meV_per_atom": 19, "magnetic_order": "none"}, "notes_on_the_results": {"notes": ["The plasma frequency is 3.03 eV at 15° from a, 2.97 along b and 2.85 at 15° from the normal to the ab plane, with a root mean square of 2.95. On their own k-mesh, these sums have 0.36 states per eV and atom at the Fermi level.", "The resistivity times λ is 33.2 × 10⁻¹⁶ Ω m² at 10° from a, 33.8 along b and 36.1 at 10° from the normal to the ab plane, with a harmonic mean of 34.3."]}, "run_times": {"this_property": ["r²SCAN+rVV10 single point with band energies, 5 runs (12 atoms, 5×5×5 k-mesh): from 16 s (bands at 63 k-points) to 40 s (bands at 320 k-points) on 16 vCPUs (Intel Xeon), summing to 2.4 min.", "BoltzTraP2, band interpolation and Boltzmann transport, 3 runs (12 atoms): from 3 s (5 bands, 63 irreducible k-points) to 5 s (5 bands, 402 irreducible k-points) on 4 vCPUs (AMD EPYC), summing to 11 s.", "Together these used 38 vCPU-minutes."]}}